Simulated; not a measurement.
{"formula": "Cs2IBr", "space_group": "R-3m", "property": "Bader charges", "method": {"name": "r²SCAN+rVV10, with Bader's analysis of the density", "program": "our DFT code", "known_error": "In our tests on over 100 crystals, our DFT code's and VASP's mean charges of an element differed by 0.01 e in the median, and by about 0.3 e at most, in perchlorates, where our DFT code's match a calculation with all the electrons."}, "notes": ["A Bader charge is not an oxidation state: in a salt it's usually smaller, and in an alloy it also counts how the atoms share the space.", "Our own script averages the atoms' charges, and gives any maximum of the density on a bond between two like atoms of a non-metal or metalloid to those atoms.", "The values leave out spin–orbit coupling.", "The remaining notes are on the crystal's structure and ground state.", "The gap of a halide in r²SCAN+rVV10 is typically 25 to 35% too narrow, by our tests.", "With spin–orbit coupling a gap in r²SCAN+rVV10 is usually too narrow, so it needn't be nearer the real one than the gap without."], "structure": {"cell": {"a": 5.262, "c": 25.794}, "sites": [["Cs", "6c", 0, 0, 0.244], ["I", "3a", 0, 0, 0], ["Br", "3b", 0, 0, 0.5]], "relaxed_in": "r²SCAN+rVV10", "starting_structure": "a calculated one from the Alexandria database"}, "values": {"mean_charges_e": {"Cs": 0.82, "I": -0.81, "Br": -0.84}, "mean_basin_volumes_Å3": {"Cs": 41.7, "I": 63.2, "Br": 49.4}}, "ground_state": {"method": "r²SCAN+rVV10", "program": "our DFT code", "energy_above_hull_meV_per_atom": 45, "magnetic_order": "none"}, "notes_on_the_results": {"notes": ["The basins leave out 5% of the cell, where the density is under 0.001 electrons per bohr³."]}, "run_times": {"this_property": ["Our DFT code, r²SCAN+rVV10 single point with Bader charges (4 atoms, 196 k-points): 5 s on 4 vCPUs (AMD EPYC)."]}}